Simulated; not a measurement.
{"material": "AuGa₂ on Ge(111)", "family": "metallic compounds on silicon and germanium", "design": {"semiconductor": "Ge", "face": "(111)", "contact": "AuGa2"}, "name": "AuGa₂ on Ge(111)", "semiconductor": "Ge", "semiconductor_face": "(111)", "contact": "AuGa2", "contact_structure": "fluorite type", "contact_space_group": "Fm-3m", "spin": "none, so any magnetic order is left out", "terminating_element": null, "segregated_element": null, "method": "Periodic cells of alternating semiconductor and contact, each with two interfaces and its own orientation of the contact, which takes the strain. The learned potential PET-MAD chose each cell's endings and arrangement. Our DFT code then relaxed all but the semiconductor's middle in r²SCAN (PAW, 480 eV). A barrier joins r²SCAN's Fermi level to the bulk's HSE06 band edges through the electrostatic potential in that middle, with spin–orbit coupling in the valence edge. It and the interface energy are means of the cell's two interfaces. The interface energy is against the bulk semiconductor and the strained contact, whose strain energy is the learned potential's, at the chemical potentials given, which are in the middle of any range that is left free, and against the pure element for any added atoms. That with no reservoir has each cell at the potentials that favour it least, of those that the two crystals allow. A relaxation has settled once its forces are under 0.12 eV/Å and the next step promises under 0.03 eV, or once they are under 0.35 eV/Å and two steps have gained under 0.03 eV.", "check_against_measurements": {"summary": "This method failed its comparison with measurements on such contacts. Against published barriers of 12 compound contacts on Si and Ge, half of them sputtered nitrides and most with one reading, it was 0.30 eV off (root mean square). The difference between two contacts was 0.36 eV off, which is worse than the 0.26 eV of predicting none, and had the right sign in only 7 of 18 pairs that differ by 0.2 eV or more. Three of the nitrides, including the worst miss, had an amorphous layer at the interface, which the calculation lacks, but it fails without them too. SiGe and interface energies are unchecked. So these values are this method's, and aren't known to be a real contact's.", "properties": {}}, "known_limit": "In the comparison with measurements, six of the seven contacts on Ge whose electron barriers were calculated under 0.35 eV measure 0.49 to 0.60 eV. So a low calculated electron barrier on Ge, or a high one for holes, is probably not a real contact's.", "notes": ["every interface is clean and at 0 K; the search lets the outer 3 to 4 Å of each crystal mix, which for a reactive metal can take up most or all of the contact, as that may be only 11 Å thick", "the search is short and can miss the lowest arrangement, and the barriers have no image lowering or band bending", "the k-mesh is shifted to leave out the zone's centre, so states at a band's very edge aren't sampled; a negative barrier means that the Fermi level lies in the band, and its size is rough", "VASP supplied the band edges' small steps from the k-mesh to the true extrema, and the spin–orbit shift"], "caution": "Some of these results are doubtful; see the notes after them.", "electron_barrier_eV": 0.65, "hole_barrier_eV": 0.01, "hse06_band_gap_eV": 0.65, "interface_energy_J_per_m2": 0.36, "interface_energy_with_no_reservoir_J_per_m2": 0.36, "values_are": "means over the cells", "cells_without_a_result": 0, "barrier_standard_error_eV": 0.08, "barrier_standard_error_is": "from the 0.14 eV by which such a contact's cells usually scatter", "chemical_potentials_against_the_elements_eV": {"Ge": 0.0, "Au": -0.34, "Ga": -0.17}, "cells": [{"contact_face": "(111)", "contact_strains_percent": [-7.0, -7.0], "area_angstrom2": 41.8, "formula": "Au12Ga24Ge48", "electron_barrier_eV": 0.66, "hole_barrier_eV": -0.01, "interface_energy_J_per_m2": 0.28, "k_mesh": [4, 4, 1], "largest_force_eV_per_angstrom": 0.063, "relaxation_settled": true, "thickest_mixed_layer_angstrom": 0.0, "contact_atoms": 36, "contact_atoms_over_3.6_angstrom_from_the_semiconductors": 30, "structure_from_the_learned_potential": {"lattice_angstrom": [[0.0, 6.951, 0.0], [-6.02, -3.476, 0.0], [-0.028, -2.308, 42.763]], "species": ["Ga", "Ga", "Ga", "Au", "Au", "Au", "Ga", "Ga", "Ga", "Ge", "Ge", "Ge", "Ge", "Ge", "Ge", "Ge", "Ge", "Ge", "Ge", "Ge", "Ge", "Ge", "Ge", "Ge", "Ge", "Ge", "Ge", "Ge", "Ge", "Ge", "Ge", "Ge", "Ge", "Ge", "Ge", "Ge", "Ge", "Ge", "Ge", "Ge", "Ge", "Ge", "Ge", "Ge", "Ge", "Ge", "Ge", "Ge", "Ge", "Ge", "Ge", "Ge", "Ge", "Ge", "Ge", "Ge", "Ge", "Ga", "Ga", "Ga", "Au", "Au", "Au", "Ga", "Ga", "Ga", "Ga", "Ga", "Ga", "Au", "Au", "Au", "Ga", "Ga", "Ga", "Ga", "Ga", "Ga", "Au", "Au", "Au", "Ga", "Ga", "Ga"], "cartesian_positions_angstrom": [[-1.997, 3.476, -16.741], [-6.01, 3.476, -16.74], [-4.003, 0.0, -16.74], [-1.997, 1.159, -15.606], [-4.004, 4.635, -15.606], [-6.01, 1.159, -15.606], [-6.01, -1.157, -14.415], [-4.004, 2.318, -14.415], [-1.997, 5.794, -14.415], [-4.002, 2.317, -11.941], [-1.995, 5.793, -11.941], [-6.008, -1.159, -11.941], [-1.996, 3.476, -11.094], [-4.002, 0.0, -11.094], [-6.009, 3.476, -11.094], [-4.006, -0.001, -8.624], [-2.0, 3.475, -8.624], [-6.013, 3.475, -8.624], [-6.014, 1.158, -7.787], [-4.006, 4.633, -7.787], [-2.0, 1.158, -7.788], [-2.007, 1.158, -5.325], [-4.013, -2.317, -5.325], [0.0, 4.634, -5.325], [0.0, 2.317, -4.506], [-2.007, 5.793, -4.506], [-4.013, 2.317, -4.506], [0.0, 2.317, -2.048], [-2.007, -1.158, -2.048], [-4.013, 2.317, -2.048], [-4.013, 0.0, -1.229], [0.0, 6.951, -1.229], [-2.007, 3.476, -1.229], [-4.013, 0.0, 1.229], [0.0, 0.0, 1.229], [-2.007, 3.476, 1.229], [-2.007, 1.158, 2.048], [-4.013, 4.634, 2.048], [0.0, 4.634, 2.048], [-2.007, 1.158, 4.506], [-4.013, -2.317, 4.506], [0.0, 4.634, 4.506], [0.0, 2.317, 5.325], [-2.007, 5.793, 5.325], [-4.013, 2.317, 5.325], [-2.011, 5.793, 7.787], [-6.024, -1.158, 7.787], [-4.018, 2.317, 7.787], [-4.018, 0.0, 8.625], [-2.012, 3.475, 8.625], [-6.025, 3.476, 8.625], [-2.015, 3.474, 11.095], [-4.022, -0.002, 11.095], [-0.009, 6.95, 11.095], [-0.01, 4.632, 11.943], [-2.016, 1.156, 11.943], [-4.023, 4.632, 11.943], [-4.037, -2.305, 14.417], [-2.03, 1.171, 14.417], [-0.023, 4.647, 14.417], [-0.023, 2.327, 15.608], [-4.036, 2.327, 15.608], [-2.03, -1.148, 15.608], [-0.023, 0.008, 16.743], [-4.036, 0.008, 16.743], [-2.029, 3.484, 16.743], [-0.022, 2.325, 18.311], [-2.029, -1.15, 18.311], [-4.035, 2.325, 18.311], [-2.028, 3.482, 19.474], [-4.035, 0.007, 19.474], [-0.021, 0.007, 19.474], [-4.035, -2.309, 20.602], [-0.021, 4.642, 20.602], [-2.028, 1.166, 20.602], [-2.026, 3.484, 22.167], [-4.033, 0.008, 22.167], [-0.02, 0.008, 22.167], [-4.033, -2.31, 23.293], [-0.019, 4.641, 23.293], [-2.026, 1.166, 23.293], [-0.02, 2.325, 24.455], [-2.026, -1.15, 24.455], [-4.033, 2.325, 24.455]]}, "structure_relaxed_in_r2scan": {"lattice_angstrom": [[0.0, 6.951, 0.0], [-6.02, -3.476, 0.0], [-0.032, -2.311, 42.77]], "species": ["Ga", "Ga", "Ga", "Au", "Au", "Au", "Ga", "Ga", "Ga", "Ge", "Ge", "Ge", "Ge", "Ge", "Ge", "Ge", "Ge", "Ge", "Ge", "Ge", "Ge", "Ge", "Ge", "Ge", "Ge", "Ge", "Ge", "Ge", "Ge", "Ge", "Ge", "Ge", "Ge", "Ge", "Ge", "Ge", "Ge", "Ge", "Ge", "Ge", "Ge", "Ge", "Ge", "Ge", "Ge", "Ge", "Ge", "Ge", "Ge", "Ge", "Ge", "Ge", "Ge", "Ge", "Ge", "Ge", "Ge", "Ga", "Ga", "Ga", "Au", "Au", "Au", "Ga", "Ga", "Ga", "Ga", "Ga", "Ga", "Au", "Au", "Au", "Ga", "Ga", "Ga", "Ga", "Ga", "Ga", "Au", "Au", "Au", "Ga", "Ga", "Ga"], "cartesian_positions_angstrom": [[-2.024, 3.492, -16.737], [-6.037, 3.493, -16.737], [-4.03, 0.017, -16.737], [-2.014, 1.168, -15.564], [-4.021, 4.644, -15.565], [-6.028, 1.168, -15.564], [-6.001, -1.164, -14.365], [-3.995, 2.311, -14.365], [-1.988, 5.787, -14.365], [-4.028, 2.33, -11.89], [-2.021, 5.805, -11.89], [-6.034, -1.146, -11.89], [-2.015, 3.484, -11.082], [-4.022, 0.009, -11.082], [-6.028, 3.484, -11.082], [-4.014, 0.003, -8.608], [-2.007, 3.478, -8.608], [-6.021, 3.478, -8.608], [-6.017, 1.159, -7.793], [-4.01, 4.634, -7.793], [-2.004, 1.159, -7.793], [-2.007, 1.158, -5.325], [-4.013, -2.317, -5.325], [0.0, 4.634, -5.325], [0.0, 2.317, -4.506], [-2.007, 5.793, -4.506], [-4.013, 2.317, -4.506], [0.0, 2.317, -2.048], [-2.007, -1.158, -2.048], [-4.013, 2.317, -2.048], [-4.013, 0.0, -1.229], [0.0, 6.951, -1.229], [-2.007, 3.476, -1.229], [-4.013, 0.0, 1.229], [0.0, 0.0, 1.229], [-2.007, 3.476, 1.229], [-2.007, 1.158, 2.048], [-4.013, 4.634, 2.048], [0.0, 4.634, 2.048], [-2.007, 1.158, 4.506], [-4.013, -2.317, 4.506], [0.0, 4.634, 4.506], [0.0, 2.317, 5.325], [-2.007, 5.793, 5.325], [-4.013, 2.317, 5.325], [-2.011, 5.793, 7.794], [-6.024, -1.158, 7.794], [-4.018, 2.318, 7.794], [-4.014, -0.002, 8.609], [-2.007, 3.474, 8.609], [-6.021, 3.474, 8.609], [-2.0, 3.468, 11.083], [-4.007, -0.007, 11.083], [0.007, 6.944, 11.083], [0.013, 4.623, 11.891], [-1.994, 1.147, 11.891], [-4.0, 4.623, 11.891], [-4.041, -2.303, 14.367], [-2.035, 1.173, 14.367], [-0.028, 4.648, 14.367], [-0.002, 2.316, 15.566], [-4.015, 2.316, 15.566], [-2.008, -1.16, 15.566], [0.008, -0.008, 16.737], [-4.006, -0.008, 16.737], [-1.999, 3.468, 16.737], [-0.004, 2.314, 18.278], [-2.01, -1.162, 18.278], [-4.017, 2.314, 18.278], [-2.036, 3.487, 19.475], [-4.043, 0.012, 19.475], [-0.03, 0.012, 19.475], [-4.063, -2.293, 20.614], [-0.05, 4.658, 20.614], [-2.057, 1.182, 20.614], [-1.998, 3.466, 22.156], [-4.004, -0.01, 22.156], [0.009, -0.01, 22.156], [-4.025, -2.315, 23.295], [-0.012, 4.637, 23.295], [-2.018, 1.161, 23.295], [-0.038, 2.335, 24.494], [-2.045, -1.14, 24.494], [-4.052, 2.335, 24.494]]}}, {"contact_face": "(111)", "contact_strains_percent": [-7.0, -7.0], "area_angstrom2": 41.8, "formula": "Au12Ga24Ge48", "electron_barrier_eV": 0.67, "hole_barrier_eV": -0.02, "interface_energy_J_per_m2": 0.27, "k_mesh": [4, 4, 1], "largest_force_eV_per_angstrom": 0.049, "relaxation_settled": true, "thickest_mixed_layer_angstrom": 0.0, "contact_atoms": 36, "contact_atoms_over_3.6_angstrom_from_the_semiconductors": 30, "structure_from_the_learned_potential": {"lattice_angstrom": [[0.0, 6.951, 0.0], [-6.02, -3.476, 0.0], [1.991, 3.47, 42.812]], "species": ["Ga", "Ga", "Ga", "Au", "Au", "Au", "Ga", "Ga", "Ga", "Ge", "Ge", "Ge", "Ge", "Ge", "Ge", "Ge", "Ge", "Ge", "Ge", "Ge", "Ge", "Ge", "Ge", "Ge", "Ge", "Ge", "Ge", "Ge", "Ge", "Ge", "Ge", "Ge", "Ge", "Ge", "Ge", "Ge", "Ge", "Ge", "Ge", "Ge", "Ge", "Ge", "Ge", "Ge", "Ge", "Ge", "Ge", "Ge", "Ge", "Ge", "Ge", "Ge", "Ge", "Ge", "Ge", "Ge", "Ge", "Ga", "Ga", "Ga", "Au", "Au", "Au", "Ga", "Ga", "Ga", "Ga", "Ga", "Ga", "Au", "Au", "Au", "Ga", "Ga", "Ga", "Ga", "Ga", "Ga", "Au", "Au", "Au", "Ga", "Ga", "Ga"], "cartesian_positions_angstrom": [[-4.012, 4.642, -16.764], [-2.005, 1.166, -16.764], [-6.019, 1.166, -16.764], [-2.005, 3.484, -15.625], [-6.018, 3.484, -15.625], [-4.012, 0.008, -15.625], [-6.018, -1.15, -14.429], [-4.012, 2.325, -14.429], [-2.005, 5.801, -14.429], [-4.002, 2.317, -11.946], [-6.008, -1.159, -11.946], [-1.995, 5.791, -11.946], [-1.996, 3.475, -11.094], [-6.009, 3.475, -11.094], [-4.002, -0.0, -11.094], [-2.0, 3.474, -8.623], [-6.014, 3.474, -8.623], [-4.007, -0.001, -8.623], [-2.001, 1.157, -7.787], [-6.014, 1.158, -7.787], [-4.007, 4.633, -7.787], [-2.007, 1.158, -5.325], [-4.013, -2.317, -5.325], [0.0, 4.634, -5.325], [0.0, 2.317, -4.506], [-2.007, 5.793, -4.506], [-4.013, 2.317, -4.506], [0.0, 2.317, -2.048], [-2.007, -1.158, -2.048], [-4.013, 2.317, -2.048], [-4.013, 0.0, -1.229], [0.0, 6.951, -1.229], [-2.007, 3.476, -1.229], [-4.013, 0.0, 1.229], [0.0, 0.0, 1.229], [-2.007, 3.476, 1.229], [-2.007, 1.158, 2.048], [-4.013, 4.634, 2.048], [0.0, 4.634, 2.048], [-2.007, 1.158, 4.506], [-4.013, -2.317, 4.506], [0.0, 4.634, 4.506], [0.0, 2.317, 5.325], [-2.007, 5.793, 5.325], [-4.013, 2.317, 5.325], [-4.018, 2.317, 7.787], [-2.011, 5.792, 7.787], [-6.024, -1.159, 7.787], [-2.012, 3.475, 8.624], [-6.025, 3.476, 8.624], [-4.018, -0.0, 8.624], [-2.015, 3.476, 11.094], [-6.029, 3.476, 11.094], [-4.022, -0.0, 11.094], [-0.009, 4.634, 11.948], [-4.022, -2.318, 11.948], [-2.017, 1.158, 11.948], [-4.034, -2.316, 14.432], [-0.02, 4.635, 14.432], [-2.027, 1.159, 14.432], [-4.034, -0.001, 15.629], [-2.027, 3.475, 15.629], [-0.021, -0.001, 15.629], [-0.02, 2.316, 16.763], [-4.033, 2.316, 16.763], [-2.026, -1.16, 16.763], [-2.026, 3.475, 18.335], [-0.019, -0.0, 18.335], [-4.032, -0.0, 18.335], [-4.031, 2.315, 19.497], [-2.025, -1.16, 19.497], [-0.018, 2.315, 19.497], [-0.017, 4.633, 20.628], [-4.031, -2.319, 20.628], [-2.024, 1.157, 20.628], [-4.029, 2.316, 22.19], [-2.022, -1.16, 22.19], [-0.015, 2.316, 22.19], [-0.015, 4.631, 23.319], [-4.028, -2.32, 23.319], [-2.021, 1.155, 23.319], [-2.022, 3.473, 24.48], [-0.015, -0.003, 24.48], [-4.028, -0.003, 24.48]]}, "structure_relaxed_in_r2scan": {"lattice_angstrom": [[0.0, 6.951, 0.0], [-6.02, -3.476, 0.0], [2.015, 3.461, 42.836]], "species": ["Ga", "Ga", "Ga", "Au", "Au", "Au", "Ga", "Ga", "Ga", "Ge", "Ge", "Ge", "Ge", "Ge", "Ge", "Ge", "Ge", "Ge", "Ge", "Ge", "Ge", "Ge", "Ge", "Ge", "Ge", "Ge", "Ge", "Ge", "Ge", "Ge", "Ge", "Ge", "Ge", "Ge", "Ge", "Ge", "Ge", "Ge", "Ge", "Ge", "Ge", "Ge", "Ge", "Ge", "Ge", "Ge", "Ge", "Ge", "Ge", "Ge", "Ge", "Ge", "Ge", "Ge", "Ge", "Ge", "Ge", "Ga", "Ga", "Ga", "Au", "Au", "Au", "Ga", "Ga", "Ga", "Ga", "Ga", "Ga", "Au", "Au", "Au", "Ga", "Ga", "Ga", "Ga", "Ga", "Ga", "Au", "Au", "Au", "Ga", "Ga", "Ga"], "cartesian_positions_angstrom": [[-4.008, 4.635, -16.766], [-2.001, 1.159, -16.766], [-6.014, 1.159, -16.766], [-2.01, 3.484, -15.589], [-6.024, 3.484, -15.589], [-4.017, 0.008, -15.589], [-6.052, -1.133, -14.367], [-4.045, 2.343, -14.367], [-2.038, 5.818, -14.367], [-4.024, 2.327, -11.885], [-6.031, -1.148, -11.885], [-2.017, 5.803, -11.885], [-2.011, 3.483, -11.075], [-6.025, 3.483, -11.075], [-4.018, 0.007, -11.075], [-2.004, 3.477, -8.606], [-6.017, 3.477, -8.606], [-4.011, 0.001, -8.606], [-2.0, 1.158, -7.792], [-6.014, 1.158, -7.792], [-4.007, 4.633, -7.792], [-2.007, 1.158, -5.325], [-4.013, -2.317, -5.325], [0.0, 4.634, -5.325], [0.0, 2.317, -4.506], [-2.007, 5.793, -4.506], [-4.013, 2.317, -4.506], [0.0, 2.317, -2.048], [-2.007, -1.158, -2.048], [-4.013, 2.317, -2.048], [-4.013, 0.0, -1.229], [0.0, 6.951, -1.229], [-2.007, 3.476, -1.229], [-4.013, 0.0, 1.229], [0.0, 0.0, 1.229], [-2.007, 3.476, 1.229], [-2.007, 1.158, 2.048], [-4.013, 4.634, 2.048], [0.0, 4.634, 2.048], [-2.007, 1.158, 4.506], [-4.013, -2.317, 4.506], [0.0, 4.634, 4.506], [0.0, 2.317, 5.325], [-2.007, 5.793, 5.325], [-4.013, 2.317, 5.325], [-4.022, 2.319, 7.792], [-2.016, 5.795, 7.792], [-6.029, -1.157, 7.792], [-2.012, 3.476, 8.605], [-6.025, 3.475, 8.605], [-4.019, -0.0, 8.605], [-2.007, 3.47, 11.073], [-6.02, 3.47, 11.073], [-4.014, -0.005, 11.073], [0.005, 4.626, 11.882], [-4.008, -2.325, 11.882], [-2.001, 1.15, 11.883], [-4.001, -2.336, 14.363], [0.012, 4.615, 14.363], [-1.994, 1.139, 14.364], [-4.029, -0.001, 15.585], [-2.022, 3.474, 15.585], [-0.016, -0.001, 15.585], [-0.028, 2.324, 16.761], [-4.041, 2.324, 16.761], [-2.034, -1.151, 16.761], [-2.034, 3.483, 18.295], [-0.027, 0.007, 18.295], [-4.04, 0.007, 18.295], [-4.015, 2.308, 19.502], [-2.008, -1.167, 19.502], [-0.001, 2.308, 19.502], [0.02, 4.612, 20.642], [-3.994, -2.339, 20.642], [-1.987, 1.137, 20.642], [-4.056, 2.333, 22.186], [-2.05, -1.143, 22.186], [-0.043, 2.333, 22.186], [-0.021, 4.636, 23.327], [-4.034, -2.315, 23.327], [-2.028, 1.161, 23.327], [-2.0, 3.462, 24.534], [0.007, -0.014, 24.534], [-4.007, -0.014, 24.534]]}}, {"contact_face": "(111)", "contact_strains_percent": [-7.0, -7.0], "area_angstrom2": 97.6, "formula": "Au28Ga56Ge112", "electron_barrier_eV": 0.61, "hole_barrier_eV": 0.05, "interface_energy_J_per_m2": 0.52, "k_mesh": [4, 4, 1], "largest_force_eV_per_angstrom": 0.073, "relaxation_settled": true, "thickest_mixed_layer_angstrom": 0.0, "contact_atoms": 84, "contact_atoms_over_3.6_angstrom_from_the_semiconductors": 68, "structure_from_the_learned_potential": {"lattice_angstrom": [[-2.007, 10.427, 0.0], [-8.027, -6.951, 0.0], [-1.354, -4.193, 42.802]], "species": ["Ga", "Ga", "Ga", "Ga", "Ga", "Ga", "Ga", "Au", "Au", "Au", "Au", "Au", "Au", "Au", "Ga", "Ga", "Ga", "Ga", "Ga", "Ga", "Ga", "Ge", "Ge", "Ge", "Ge", "Ge", "Ge", "Ge", "Ge", "Ge", "Ge", "Ge", "Ge", "Ge", "Ge", "Ge", "Ge", "Ge", "Ge", "Ge", "Ge", "Ge", "Ge", "Ge", "Ge", "Ge", "Ge", "Ge", "Ge", "Ge", "Ge", "Ge", "Ge", "Ge", "Ge", "Ge", "Ge", "Ge", "Ge", "Ge", "Ge", "Ge", "Ge", "Ge", "Ge", "Ge", "Ge", "Ge", "Ge", "Ge", "Ge", "Ge", "Ge", "Ge", "Ge", "Ge", "Ge", "Ge", "Ge", "Ge", "Ge", "Ge", "Ge", "Ge", "Ge", "Ge", "Ge", "Ge", "Ge", "Ge", "Ge", "Ge", "Ge", "Ge", "Ge", "Ge", "Ge", "Ge", "Ge", "Ge", "Ge", "Ge", "Ge", "Ge", "Ge", "Ge", "Ge", "Ge", "Ge", "Ge", "Ge", "Ge", "Ge", "Ge", "Ge", "Ge", "Ge", "Ge", "Ge", "Ge", "Ge", "Ge", "Ge", "Ge", "Ge", "Ge", "Ge", "Ge", "Ge", "Ge", "Ge", "Ge", "Ge", "Ga", "Ga", "Ga", "Ga", "Ga", "Ga", "Ga", "Au", "Au", "Au", "Au", "Au", "Au", "Au", "Ga", "Ga", "Ga", "Ga", "Ga", "Ga", "Ga", "Ga", "Ga", "Ga", "Ga", "Ga", "Ga", "Ga", "Au", "Au", "Au", "Au", "Au", "Au", "Au", "Ga", "Ga", "Ga", "Ga", "Ga", "Ga", "Ga", "Ga", "Ga", "Ga", "Ga", "Ga", "Ga", "Ga", "Au", "Au", "Au", "Au", "Au", "Au", "Au", "Ga", "Ga", "Ga", "Ga", "Ga", "Ga", "Ga"], "cartesian_positions_angstrom": [[-2.059, 5.17, -16.92], [-7.562, -4.385, -17.046], [-6.598, -0.86, -16.821], [-6.099, 3.415, -16.596], [-2.114, 9.268, -16.024], [-5.226, 7.405, -16.574], [-2.926, 0.483, -15.96], [-1.887, 2.832, -15.852], [-5.714, -3.105, -15.742], [-8.726, 0.137, -15.752], [-8.369, 4.262, -15.616], [-5.511, 1.097, -15.587], [-4.272, 5.011, -15.638], [-2.311, -1.658, -14.523], [-8.084, -2.098, -14.572], [-6.435, 5.576, -14.355], [-7.65, 2.066, -14.42], [-3.968, 2.78, -14.345], [0.01, 2.193, -14.25], [-2.794, 6.62, -14.264], [-4.931, -1.084, -14.309], [-2.025, -1.197, -12.052], [-5.968, -1.173, -12.009], [-8.011, -4.657, -11.822], [-2.016, 5.833, -11.993], [-6.049, 5.764, -11.911], [-7.956, 2.289, -11.975], [-3.997, 2.365, -11.919], [-2.0, 3.515, -11.092], [-5.998, -3.461, -11.058], [-7.994, -0.013, -11.142], [-3.988, 0.02, -11.102], [-10.016, 3.402, -11.146], [-4.033, 6.948, -11.056], [-6.011, 3.47, -11.04], [-2.0, 3.496, -8.619], [-6.013, -3.468, -8.598], [-8.011, -0.01, -8.654], [-3.994, 0.019, -8.632], [-4.027, 6.95, -8.6], [-10.029, 3.444, -8.659], [-6.02, 3.471, -8.587], [-1.984, 1.165, -7.8], [-4.011, -2.296, -7.781], [-1.998, 8.091, -7.795], [-4.014, 4.636, -7.778], [-6.014, 1.149, -7.787], [-8.038, 4.627, -7.791], [-8.02, -2.31, -7.783], [-8.027, -2.317, -5.325], [-2.007, 8.11, -5.325], [-6.02, 1.158, -5.325], [-8.027, 4.634, -5.325], [-2.007, 1.158, -5.325], [-4.013, 4.634, -5.325], [-4.013, -2.317, -5.325], [-6.02, -1.158, -4.506], [-8.027, 2.317, -4.506], [-4.013, 2.317, -4.506], [-6.02, 5.793, -4.506], [-8.027, -4.634, -4.506], [-2.007, 5.793, -4.506], [-2.007, -1.158, -4.506], [-6.02, -1.158, -2.048], [-8.027, 2.317, -2.048], [-4.013, 2.317, -2.048], [-6.02, 5.793, -2.048], [-8.027, -4.634, -2.048], [-2.007, 5.793, -2.048], [-2.007, -1.158, -2.048], [-4.013, 0.0, -1.229], [-6.02, 3.476, -1.229], [-2.007, 3.476, -1.229], [-4.013, 6.951, -1.229], [-6.02, -3.476, -1.229], [-8.027, 0.0, -1.229], [-2.007, 10.427, -1.229], [-4.013, 0.0, 1.229], [-6.02, 3.476, 1.229], [-2.007, 3.476, 1.229], [-4.013, 6.951, 1.229], [-6.02, -3.476, 1.229], [-8.027, 0.0, 1.229], [0.0, 0.0, 1.229], [-2.007, 1.158, 2.048], [-4.013, 4.634, 2.048], [-8.027, -2.317, 2.048], [-2.007, 8.11, 2.048], [-4.013, -2.317, 2.048], [-6.02, 1.158, 2.048], [-8.027, 4.634, 2.048], [-2.007, 1.158, 4.506], [-4.013, 4.634, 4.506], [-8.027, -2.317, 4.506], [-2.007, 8.11, 4.506], [-4.013, -2.317, 4.506], [-6.02, 1.158, 4.506], [-8.027, 4.634, 4.506], [-8.027, -4.634, 5.325], [-2.007, 5.793, 5.325], [-6.02, -1.158, 5.325], [-8.027, 2.317, 5.325], [-2.007, -1.158, 5.325], [-4.013, 2.317, 5.325], [-6.02, 5.793, 5.325], [-8.033, -4.641, 7.783], [-2.013, -1.15, 7.788], [-6.019, 5.791, 7.778], [-1.996, 5.8, 7.793], [-6.045, -1.165, 7.798], [-4.015, 2.299, 7.781], [-8.036, 2.339, 7.795], [-4.014, 6.956, 8.591], [-4.036, -0.019, 8.626], [-8.032, 0.034, 8.659], [-6.006, 3.477, 8.602], [-6.026, -3.495, 8.619], [-0.017, 0.01, 8.657], [-2.013, 3.469, 8.601], [-4.022, 6.956, 11.047], [-4.045, -0.024, 11.094], [-8.042, 0.073, 11.148], [-6.0, 3.485, 11.058], [-6.024, -3.516, 11.091], [-0.034, 0.012, 11.148], [-2.031, 3.461, 11.063], [-2.076, 8.137, 11.98], [-3.984, 4.661, 11.919], [-4.031, -2.365, 11.924], [-8.038, -2.297, 11.825], [-2.071, 1.165, 11.998], [-8.019, 4.593, 11.991], [-5.998, 1.2, 12.05], [-3.094, 1.08, 14.301], [-8.033, -2.13, 14.25], [-7.252, 3.82, 14.266], [-2.388, 8.377, 14.426], [-3.598, 4.844, 14.369], [-4.066, -2.777, 14.353], [-7.955, -4.802, 14.663], [-5.718, 1.656, 14.519], [-2.52, -1.092, 15.597], [-1.671, 6.179, 15.629], [-5.764, 5.416, 15.641], [-6.152, -2.814, 15.854], [-2.326, 3.094, 15.755], [-9.332, 3.341, 15.769], [-7.913, 1.165, 16.02], [-5.099, -0.472, 15.98], [-4.825, 3.013, 16.577], [-3.944, 7.014, 16.601], [-7.977, 5.272, 16.934], [-8.509, -2.568, 17.054], [-1.434, 0.853, 16.846], [-5.494, 5.182, 18.259], [-1.607, 6.615, 18.279], [-2.921, -1.212, 18.214], [-6.097, 0.919, 18.069], [-9.165, 3.334, 18.392], [-2.362, 2.79, 18.438], [-6.379, -2.826, 18.528], [-3.997, 7.003, 19.292], [-8.213, 1.322, 19.598], [-1.416, 0.555, 19.454], [-4.767, 2.914, 19.277], [-5.75, -5.152, 19.556], [-0.797, 4.47, 19.662], [-5.063, -0.961, 19.587], [-6.867, 3.183, 20.767], [-3.215, 4.805, 20.454], [-4.299, -3.233, 20.54], [-7.345, -0.736, 20.814], [-2.558, 8.768, 20.51], [-3.71, 0.924, 20.595], [-7.979, -4.667, 20.708], [-4.056, 6.971, 22.002], [-8.182, 1.436, 22.358], [-1.411, 0.478, 22.117], [-4.534, 3.063, 22.044], [-5.68, -5.103, 22.223], [-0.815, 4.42, 22.308], [-5.091, -0.952, 22.275], [-2.572, 8.713, 23.151], [-6.634, 3.328, 23.534], [-7.973, -4.745, 23.369], [-3.186, 4.914, 23.219], [-4.325, -3.222, 23.231], [-7.4, -0.764, 23.518], [-3.642, 0.973, 23.258], [-5.302, 5.318, 24.751], [-1.764, 6.572, 24.535], [-3.01, -1.349, 24.278], [-5.903, 1.054, 24.55], [-9.039, 3.441, 24.38], [-2.227, 2.91, 24.432], [-6.468, -2.977, 24.603]]}, "structure_relaxed_in_r2scan": {"lattice_angstrom": [[-2.007, 10.427, 0.0], [-8.027, -6.951, 0.0], [-1.4, -4.213, 42.772]], "species": ["Ga", "Ga", "Ga", "Ga", "Ga", "Ga", "Ga", "Au", "Au", "Au", "Au", "Au", "Au", "Au", "Ga", "Ga", "Ga", "Ga", "Ga", "Ga", "Ga", "Ge", "Ge", "Ge", "Ge", "Ge", "Ge", "Ge", "Ge", "Ge", "Ge", "Ge", "Ge", "Ge", "Ge", "Ge", "Ge", "Ge", "Ge", "Ge", "Ge", "Ge", "Ge", "Ge", "Ge", "Ge", "Ge", "Ge", "Ge", "Ge", "Ge", "Ge", "Ge", "Ge", "Ge", "Ge", "Ge", "Ge", "Ge", "Ge", "Ge", "Ge", "Ge", "Ge", "Ge", "Ge", "Ge", "Ge", "Ge", "Ge", "Ge", "Ge", "Ge", "Ge", "Ge", "Ge", "Ge", "Ge", "Ge", "Ge", "Ge", "Ge", "Ge", "Ge", "Ge", "Ge", "Ge", "Ge", "Ge", "Ge", "Ge", "Ge", "Ge", "Ge", "Ge", "Ge", "Ge", "Ge", "Ge", "Ge", "Ge", "Ge", "Ge", "Ge", "Ge", "Ge", "Ge", "Ge", "Ge", "Ge", "Ge", "Ge", "Ge", "Ge", "Ge", "Ge", "Ge", "Ge", "Ge", "Ge", "Ge", "Ge", "Ge", "Ge", "Ge", "Ge", "Ge", "Ge", "Ge", "Ge", "Ge", "Ge", "Ge", "Ga", "Ga", "Ga", "Ga", "Ga", "Ga", "Ga", "Au", "Au", "Au", "Au", "Au", "Au", "Au", "Ga", "Ga", "Ga", "Ga", "Ga", "Ga", "Ga", "Ga", "Ga", "Ga", "Ga", "Ga", "Ga", "Ga", "Au", "Au", "Au", "Au", "Au", "Au", "Au", "Ga", "Ga", "Ga", "Ga", "Ga", "Ga", "Ga", "Ga", "Ga", "Ga", "Ga", "Ga", "Ga", "Ga", "Au", "Au", "Au", "Au", "Au", "Au", "Au", "Ga", "Ga", "Ga", "Ga", "Ga", "Ga", "Ga"], "cartesian_positions_angstrom": [[-2.053, 5.195, -16.862], [-7.566, -4.423, -17.063], [-6.598, -0.867, -16.812], [-6.072, 3.436, -16.506], [-2.084, 9.296, -16.009], [-5.238, 7.409, -16.511], [-2.978, 0.529, -15.919], [-1.872, 2.851, -15.801], [-5.742, -3.129, -15.718], [-8.699, 0.17, -15.715], [-8.373, 4.263, -15.593], [-5.543, 1.089, -15.539], [-4.284, 5.075, -15.55], [-2.308, -1.628, -14.518], [-8.08, -2.123, -14.596], [-6.473, 5.566, -14.296], [-7.658, 2.101, -14.37], [-3.989, 2.818, -14.333], [0.029, 2.184, -14.226], [-2.719, 6.635, -14.21], [-4.984, -1.11, -14.295], [-2.032, -1.207, -12.02], [-5.995, -1.163, -11.971], [-8.013, -4.648, -11.796], [-2.031, 5.812, -11.939], [-6.055, 5.768, -11.866], [-7.973, 2.297, -11.924], [-4.013, 2.339, -11.905], [-2.016, 3.491, -11.083], [-6.003, -3.451, -11.041], [-8.019, -0.014, -11.121], [-3.998, 0.0, -11.098], [-10.034, 3.413, -11.141], [-4.038, 6.941, -11.05], [-6.01, 3.465, -11.036], [-2.003, 3.487, -8.61], [-6.019, -3.468, -8.584], [-8.016, -0.01, -8.636], [-3.995, 0.013, -8.622], [-4.031, 6.954, -8.589], [-10.036, 3.447, -8.648], [-6.023, 3.471, -8.582], [-1.989, 1.16, -7.801], [-4.016, -2.302, -7.781], [-2.0, 8.094, -7.798], [-4.014, 4.632, -7.785], [-6.015, 1.149, -7.794], [-8.038, 4.626, -7.797], [-8.025, -2.313, -7.785], [-8.027, -2.317, -5.325], [-2.007, 8.11, -5.325], [-6.02, 1.158, -5.325], [-8.027, 4.634, -5.325], [-2.007, 1.158, -5.325], [-4.013, 4.634, -5.325], [-4.013, -2.317, -5.325], [-6.02, -1.158, -4.506], [-8.027, 2.317, -4.506], [-4.013, 2.317, -4.506], [-6.02, 5.793, -4.506], [-8.027, -4.634, -4.506], [-2.007, 5.793, -4.506], [-2.007, -1.158, -4.506], [-6.02, -1.158, -2.048], [-8.027, 2.317, -2.048], [-4.013, 2.317, -2.048], [-6.02, 5.793, -2.048], [-8.027, -4.634, -2.048], [-2.007, 5.793, -2.048], [-2.007, -1.158, -2.048], [-4.013, 0.0, -1.229], [-6.02, 3.476, -1.229], [-2.007, 3.476, -1.229], [-4.013, 6.951, -1.229], [-6.02, -3.476, -1.229], [-8.027, 0.0, -1.229], [-2.007, 10.427, -1.229], [-4.013, 0.0, 1.229], [-6.02, 3.476, 1.229], [-2.007, 3.476, 1.229], [-4.013, 6.951, 1.229], [-6.02, -3.476, 1.229], [-8.027, 0.0, 1.229], [0.0, 0.0, 1.229], [-2.007, 1.158, 2.048], [-4.013, 4.634, 2.048], [-8.027, -2.317, 2.048], [-2.007, 8.11, 2.048], [-4.013, -2.317, 2.048], [-6.02, 1.158, 2.048], [-8.027, 4.634, 2.048], [-2.007, 1.158, 4.506], [-4.013, 4.634, 4.506], [-8.027, -2.317, 4.506], [-2.007, 8.11, 4.506], [-4.013, -2.317, 4.506], [-6.02, 1.158, 4.506], [-8.027, 4.634, 4.506], [-8.027, -4.634, 5.325], [-2.007, 5.793, 5.325], [-6.02, -1.158, 5.325], [-8.027, 2.317, 5.325], [-2.007, -1.158, 5.325], [-4.013, 2.317, 5.325], [-6.02, 5.793, 5.325], [-8.028, -4.638, 7.786], [-2.011, -1.148, 7.795], [-6.019, 5.797, 7.786], [-1.996, 5.803, 7.798], [-6.039, -1.159, 7.801], [-4.01, 2.303, 7.782], [-8.033, 2.335, 7.799], [-4.011, 6.958, 8.589], [-4.033, -0.012, 8.62], [-8.024, 0.031, 8.651], [-6.002, 3.475, 8.591], [-6.023, -3.486, 8.613], [-0.011, 0.012, 8.64], [-2.007, 3.47, 8.585], [-4.023, 6.965, 11.045], [-4.033, -0.002, 11.096], [-8.028, 0.064, 11.144], [-5.993, 3.489, 11.053], [-6.01, -3.49, 11.087], [-0.009, 0.017, 11.126], [-2.026, 3.456, 11.042], [-2.06, 8.134, 11.935], [-3.977, 4.661, 11.877], [-4.015, -2.337, 11.916], [-8.041, -2.304, 11.801], [-2.039, 1.164, 11.96], [-8.001, 4.616, 11.94], [-5.995, 1.208, 12.022], [-3.022, 1.114, 14.292], [-8.044, -2.129, 14.229], [-7.312, 3.812, 14.216], [-2.372, 8.348, 14.383], [-3.543, 4.857, 14.309], [-4.035, -2.811, 14.348], [-7.946, -4.783, 14.669], [-5.709, 1.638, 14.519], [-2.484, -1.077, 15.557], [-1.656, 6.183, 15.613], [-5.735, 5.356, 15.561], [-6.161, -2.831, 15.812], [-2.275, 3.123, 15.737], [-9.344, 3.319, 15.739], [-7.934, 1.143, 16.022], [-5.044, -0.513, 15.936], [-4.788, 3.019, 16.524], [-3.957, 7.003, 16.527], [-7.957, 5.252, 16.883], [-8.489, -2.513, 17.088], [-1.417, 0.861, 16.848], [-5.537, 5.113, 18.204], [-1.625, 6.603, 18.279], [-2.934, -1.213, 18.168], [-6.118, 0.906, 17.95], [-9.178, 3.349, 18.367], [-2.344, 2.818, 18.403], [-6.399, -2.858, 18.522], [-4.039, 6.967, 19.204], [-8.204, 1.327, 19.591], [-1.42, 0.587, 19.454], [-4.784, 2.858, 19.203], [-5.75, -5.162, 19.551], [-0.796, 4.491, 19.747], [-5.067, -0.942, 19.559], [-6.846, 3.186, 20.748], [-3.252, 4.774, 20.396], [-4.3, -3.226, 20.496], [-7.324, -0.71, 20.843], [-2.589, 8.754, 20.405], [-3.703, 0.952, 20.575], [-7.956, -4.654, 20.711], [-4.089, 6.94, 21.955], [-8.157, 1.458, 22.401], [-1.444, 0.458, 22.094], [-4.564, 3.057, 22.047], [-5.7, -5.139, 22.223], [-0.793, 4.429, 22.394], [-5.101, -0.965, 22.304], [-2.587, 8.686, 23.051], [-6.63, 3.373, 23.588], [-7.982, -4.782, 23.354], [-3.203, 4.909, 23.211], [-4.337, -3.249, 23.246], [-7.37, -0.735, 23.593], [-3.653, 0.98, 23.242], [-5.3, 5.318, 24.847], [-1.758, 6.585, 24.518], [-3.006, -1.324, 24.261], [-5.872, 1.119, 24.585], [-9.069, 3.408, 24.394], [-2.231, 2.889, 24.434], [-6.472, -2.983, 24.631]]}}], "notes_on_the_results": {"notes": ["at hole barriers under 0.02 eV the Fermi level is inside r²SCAN's own valence band, whose holes may hold the barrier up"]}, "run_times": ["structure search with the learned potential PET-MAD, 3 runs (84 to 196 atoms): 384 to 911 s each on 16 vCPUs (AMD EPYC).", "r²SCAN relaxation in our DFT code, 2 runs (84 atoms): 50 to 55 s each on 16 vCPUs (AMD EPYC).", "r²SCAN single point in our DFT code (84 atoms): 280 s on 16 vCPUs (AMD EPYC).", "r²SCAN single point in our DFT code (84 atoms): 76 s on 16 vCPUs (AMD EPYC).", "r²SCAN relaxation in our DFT code (196 atoms): 130 s on 60 vCPUs (AMD EPYC).", "r²SCAN single point in our DFT code (196 atoms): 259 s on 60 vCPUs (AMD EPYC)."]}